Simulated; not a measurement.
{"formula": "SiO2", "space_group": "Cc", "property": "point defect", "of": {"defect": "F on O's site", "site": ["O", "4a", 0.4402, 0.4433, 0.0183]}, "method": {"name": "r²SCAN supercell at one k-point, searched from several starting structures in PBEsol, corrected for its size, and set against HSE06's band edges", "program": "VASP 6.6.1, with our DFT code for the band edges and the permittivity, and pydefect 0.10.1 for the correction"}, "notes": ["The remaining notes are on the crystal's structure and ground state.", "The gap in r²SCAN is typically 20 to 30% too narrow, by our tests."], "caution": "Some of these results are doubtful; see the notes after them.", "values": {"host_band_gap_eV": 7.5, "stable_charges": [1, 0, -1], "transition_levels": [{"charges": "+1/0", "above_valence_band_eV": 4.82, "below_conduction_band_eV": 2.67}, {"charges": "0/-1", "above_valence_band_eV": 5.08, "below_conduction_band_eV": 2.41}], "formation_energy_with_fermi_level_at_valence_band_top_eV": {"+1": -2.69, "0": 2.14, "-1": 7.22}, "formation_energy_with_fermi_level_in_mid_gap_eV": 1.06, "growth_for_these_energies": {"favours_the_defect": "most", "chemical_potentials_from_elements_at_0_K_eV": {"F": -4.27, "O": -4.52}, "in_equilibrium_with": ["elemental Si", "solid Si₂O₃F₂ from our own calculations"]}, "unpaired_electrons": {"+1": 0, "0": 1, "-1": 0}, "capture_of_a_carrier": {"charge_before": 0, "captures": "hole", "zero_phonon_line_eV": 4.82, "relaxation_energy_eV": 2.96, "mean_phonon_energy_meV": 55, "huang_rhys_factor": 53.8, "classical_barrier_to_nonradiative_capture_eV": 0.29, "emission_peak_if_radiative_eV": 1.87, "emission_width_at_300_K_eV": 1.07}}, "structure": {"cell": {"a": 5.053, "b": 8.613, "c": 8.282, "beta": 91.94}, "sites": [["Si", "4a", 0, 0.1262, 0], ["Si", "4a", 0.0026, 0.2096, 0.6257], ["O", "4a", 0.2995, 0.1562, 0.0661], ["O", "4a", 0.301, 0.2705, 0.6041], ["O", "4a", 0.4402, 0.4433, 0.0183], ["O", "4a", 0.4624, 0.328, 0.313]], "relaxed_in": "r²SCAN", "starting_structure": "a calculated one from the Materials Project"}, "ground_state": {"method": "r²SCAN", "program": "our DFT code", "energy_above_hull_meV_per_atom": 8, "magnetic_order": "none"}, "notes_on_the_results": {"notes": ["Charges from +1 to −1 were calculated, in a supercell of 48 atoms whose images lie 9.6 Å apart. There, at one mean-value k-point, away from Γ, VASP relaxed 13 defect structures with PBEsol, and then, with r²SCAN, the best at each charge that the defect held. A relaxation stops, often at its first step in the second functional, once it is predicted to gain under 4 meV more in the first or 8 meV in the second, and that gain is counted. One that runs out of steps may have up to 50 meV left. The size correction (after Kumagai and Oba) uses a static permittivity of 3.7 to 3.9 by axis. Of three sites it is on the one that is lowest at a charge of +1, by 0.05 and 0.06 eV in PBEsol. Its other charges were started only there, and on another site its levels may differ. Of the four sites that O has, only three were calculated.", "Aligned by the mean electrostatic potential, HSE06's valence-band top lies 0.88 eV below r²SCAN's, and its conduction-band bottom 0.27 eV above r²SCAN's, whose gap is 6.35 eV with the supercell's settings. Unless it is said below, a deep level stays put while those edges move, so its depth changes by that edge's shift.", "At a charge of +1, it has 2 Si at 1.75 Å, where O had 2 Si at 1.61 Å. At a charge of 0, with one unpaired electron and 56% of the atoms' spin on one Si, it has 1 Si at 1.58 Å, where O had 2 Si at 1.61 Å (of which 1 Si is now 3.03 Å away), and lies 0.3 Å off the site, and one Si atom has moved 1.2 Å away from the defect's site. At a charge of −1, it has 1 Si at 1.72 Å, where O had 2 Si at 1.61 Å (of which 1 Si is now 2.82 Å away), and lies 1.7 Å off the site.", "At a charge of 0 the defect can capture a hole from the valence-band top, which frees 4.82 eV. The atoms then move, by 6.5 amu^½ Å in mass-weighted distance, and give 2.96 eV to phonons, so the emission peaks at 1.87 eV. Of that relaxation, 0.29 eV is the correction for the cell's size, mostly for the ions' polarisation beyond it. The motion and its forces are only those within the cell. By the forces that set off that motion, the phonons' mean energy is 55 meV, and so the Huang–Rhys factor is 54. That makes the band 0.95 eV wide at half its height in the cold, and 1.07 eV at 300 K. The two states' parabolas cross 0.29 eV up, which is the classical barrier to capture without light. Any error in HSE06's gap passes into these energies. Stiff modes rule the phonons' mean energy, so the Huang–Rhys factor is a lower bound. The hole is taken from its band's edge, though by this method it first traps itself in this crystal, by 0.68 eV, which would lower the zero-phonon line by as much. In our tests in GaN, this method's emission peaks were 0.15 to 0.9 eV too low.", "At a charge of 0 and −1 at least one starting structure didn't settle, or rearranged the whole cell, and is left out.", "F₂ and O₂ are taken as no richer than at 1000 K and 1 bar, and all else is at 0 K. With the Fermi level less than 2.69 eV above the valence-band top, or less than 0.28 eV below the conduction-band bottom, its energy is below zero, so it would form until it had pushed the Fermi level back.", "Only the nearest neighbours are listed, so longer bonds may be left out. HSE06 often makes so wide a gap too narrow, by a few tenths of an eV or, in the widest, by over 2 eV, so levels may lie further from one edge or both than is given, and one just inside the true gap may be missed. The edges' error also passes into the formation energies of charged states, and of those with a shallow or localised carrier.", "The remaining notes are on the crystal's structure and ground state.", "The crystal lies 8 meV per atom above another structure of this formula, a measured one (COD 9005017) in space group P3_221."], "on_the_method": {"known_error": "Twenty donors' levels were 0.15 eV from measured ones on average, but the seven deeper than 0.1 eV were 0.4 off and the worst 1.4; formation energies were 0.5 eV off for Schottky and Frenkel pairs, nearly all in halides, and a like calculation of neutral oxygen vacancies was 0.8 eV off."}}, "run_times": {"this_property": ["Our DFT code, r²SCAN single point (12 atoms, 48 k-points): 7 s on 4 vCPUs (AMD EPYC).", "Our DFT code, HSE06 single point with band energies (12 atoms, 30 k-points, bands at 1 k-point): 33 s on 16 vCPUs (AMD EPYC).", "Our DFT code, r²SCAN single point with band energies (12 atoms, 108 k-points, bands at 4 k-points): 13 s on 4 vCPUs (AMD EPYC).", "Our DFT code, r²SCAN DFPT Γ-point phonons, permittivity and Born charges with their ground state (12 atoms, 48 k-points, further k-points of its own for the field's response): 19 s on 16 vCPUs (AMD EPYC).", "pydefect, finite-size charge corrections, 14 runs: 2 to 3 s each on 4 vCPUs, summing to 36 s.", "Its runs, timed or not, include those on the perfect crystal, and any on an element, but not those behind its hull of competing phases."]}}